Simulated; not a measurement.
{"series": "Responses to fields and strains: Zn0.67Mg0.33O with 8 X on cation sites, in a cell of 48 formula units, stress-free", "what_changes": "the element X", "about": "These values are gathered from the members' own records, and the series may have further members that aren't given here. A pair of members is compared in the methods that have both. The methods disagree on it if two put it in opposite orders, each by more than any stated margin, and it's otherwise too close to tell if one is within that margin. Signs are counted likewise. A percentage is null where the mean size is within the margin. Agreement between methods doesn't show that they're right.", "quantities": [{"quantity": "the wurtzite phase's static permittivity along c", "methods_and_checks": ["DFT, for one domain at 0 K, from structures that the learned potential PET-MAD proposed. Each functional has its own relaxations. Against measurements, the static permittivity of stress-free cells in r²SCAN+rVV10 had errors of +12 to +18% (2 values) in ZnO and its alloys."], "members": [{"member": "Be", "r²SCAN+rVV10": 8.53, "r²SCAN": 8.67, "PBEsol": 9.14, "LDA": 8.59, "HSE06": 8.62}, {"member": "Ca", "r²SCAN+rVV10": 8.85, "r²SCAN": 8.87, "PBEsol": 9.46, "LDA": 9.06, "HSE06": 8.57}, {"member": "Sr", "r²SCAN+rVV10": 8.92, "r²SCAN": 9.04, "PBEsol": 9.69, "LDA": 9.18, "HSE06": 8.97}], "agreement": {"margin": 0.05, "all methods": {"on_each_member's_sign": {"agree": 3, "disagree": 0}, "on_each_pair's_order": {"agree": 2, "disagree": 0, "too_close_to_tell": 1}}, "r²SCAN against r²SCAN+rVV10": {"on_each_member's_sign": {"agree": 3, "disagree": 0}, "on_each_pair's_order": {"agree": 3, "disagree": 0}, "mean_difference": 0.0933, "mean_absolute_difference_as_percent_of_the_mean_size": 1.1, "mean_absolute_difference_in_changes_between_members_as_percent_of_their_mean_size": 30.8}, "PBEsol against r²SCAN+rVV10": {"on_each_member's_sign": {"agree": 3, "disagree": 0}, "on_each_pair's_order": {"agree": 3, "disagree": 0}, "mean_difference": 0.663, "mean_absolute_difference_as_percent_of_the_mean_size": 7.6, "mean_absolute_difference_in_changes_between_members_as_percent_of_their_mean_size": 41.0}, "LDA against r²SCAN+rVV10": {"on_each_member's_sign": {"agree": 3, "disagree": 0}, "on_each_pair's_order": {"agree": 3, "disagree": 0}, "mean_difference": 0.177, "mean_absolute_difference_as_percent_of_the_mean_size": 2.0, "mean_absolute_difference_in_changes_between_members_as_percent_of_their_mean_size": 51.3}, "HSE06 against r²SCAN+rVV10": {"on_each_member's_sign": {"agree": 3, "disagree": 0}, "on_each_pair's_order": {"agree": 2, "disagree": 0, "too_close_to_tell": 1}, "mean_difference": -0.0467, "mean_absolute_difference_as_percent_of_the_mean_size": 1.6, "mean_absolute_difference_in_changes_between_members_as_percent_of_their_mean_size": 94.9}}}, {"quantity": "the wurtzite phase's e33, in C/m²", "methods_and_checks": ["DFT, for one domain at 0 K, from structures that the learned potential PET-MAD proposed. Each functional has its own relaxations. Against measurements, the constants e of stress-free cells in r²SCAN+rVV10 had errors of +9 to +43% (3 values) in ZnO and its alloys."], "members": [{"member": "Be", "r²SCAN+rVV10": 1.44, "r²SCAN": 1.37, "PBEsol": 1.38, "LDA": 1.46, "HSE06": 1.29}, {"member": "Ca", "r²SCAN+rVV10": 1.83, "r²SCAN": 1.74, "PBEsol": 1.73, "LDA": 1.86, "HSE06": 1.63}, {"member": "Sr", "r²SCAN+rVV10": 1.44, "r²SCAN": 1.42, "PBEsol": 1.44, "LDA": 1.48, "HSE06": 1.48}], "agreement": {"margin": 0.015, "all methods": {"on_each_member's_sign": {"agree": 3, "disagree": 0}, "on_each_pair's_order": {"agree": 2, "disagree": 0, "too_close_to_tell": 1}}, "r²SCAN against r²SCAN+rVV10": {"on_each_member's_sign": {"agree": 3, "disagree": 0}, "on_each_pair's_order": {"agree": 2, "disagree": 0, "too_close_to_tell": 1}, "mean_difference": -0.06, "mean_absolute_difference_as_percent_of_the_mean_size": 3.8, "mean_absolute_difference_in_changes_between_members_as_percent_of_their_mean_size": 17.9}, "PBEsol against r²SCAN+rVV10": {"on_each_member's_sign": {"agree": 3, "disagree": 0}, "on_each_pair's_order": {"agree": 2, "disagree": 0, "too_close_to_tell": 1}, "mean_difference": -0.0533, "mean_absolute_difference_as_percent_of_the_mean_size": 3.4, "mean_absolute_difference_in_changes_between_members_as_percent_of_their_mean_size": 25.6}, "LDA against r²SCAN+rVV10": {"on_each_member's_sign": {"agree": 3, "disagree": 0}, "on_each_pair's_order": {"agree": 2, "disagree": 0, "too_close_to_tell": 1}, "mean_difference": 0.03, "mean_absolute_difference_as_percent_of_the_mean_size": 1.9, "mean_absolute_difference_in_changes_between_members_as_percent_of_their_mean_size": 5.1}, "HSE06 against r²SCAN+rVV10": {"on_each_member's_sign": {"agree": 3, "disagree": 0}, "on_each_pair's_order": {"agree": 2, "disagree": 0, "too_close_to_tell": 1}, "mean_difference": -0.103, "mean_absolute_difference_as_percent_of_the_mean_size": 8.3, "mean_absolute_difference_in_changes_between_members_as_percent_of_their_mean_size": 61.5}}}, {"quantity": "the wurtzite phase's d33 with its plane clamped, in pm/V", "methods_and_checks": ["DFT, for one domain at 0 K, from structures that the learned potential PET-MAD proposed. Each functional has its own relaxations. Against measurements, the constants d of stress-free cells in r²SCAN+rVV10 had errors of +71 to +122% (2 values) in ZnO and its alloys."], "members": [{"member": "Be", "r²SCAN+rVV10": 6.86, "r²SCAN": 6.52, "PBEsol": 6.79, "LDA": 6.64, "HSE06": 6.12}, {"member": "Ca", "r²SCAN+rVV10": 13.74, "r²SCAN": 12.7, "PBEsol": 13.17, "LDA": 13.43, "HSE06": 11.51}, {"member": "Sr", "r²SCAN+rVV10": 9.02, "r²SCAN": 8.95, "PBEsol": 9.62, "LDA": 9.01, "HSE06": 9.83}], "agreement": {"margin": 0.05, "all methods": {"on_each_member's_sign": {"agree": 3, "disagree": 0}, "on_each_pair's_order": {"agree": 3, "disagree": 0}}, "r²SCAN against r²SCAN+rVV10": {"on_each_member's_sign": {"agree": 3, "disagree": 0}, "on_each_pair's_order": {"agree": 3, "disagree": 0}, "mean_difference": -0.483, "mean_absolute_difference_as_percent_of_the_mean_size": 4.9, "mean_absolute_difference_in_changes_between_members_as_percent_of_their_mean_size": 14.1}, "PBEsol against r²SCAN+rVV10": {"on_each_member's_sign": {"agree": 3, "disagree": 0}, "on_each_pair's_order": {"agree": 3, "disagree": 0}, "mean_difference": -0.0133, "mean_absolute_difference_as_percent_of_the_mean_size": 4.2, "mean_absolute_difference_in_changes_between_members_as_percent_of_their_mean_size": 17.0}, "LDA against r²SCAN+rVV10": {"on_each_member's_sign": {"agree": 3, "disagree": 0}, "on_each_pair's_order": {"agree": 3, "disagree": 0}, "mean_difference": -0.18, "mean_absolute_difference_as_percent_of_the_mean_size": 1.8, "mean_absolute_difference_in_changes_between_members_as_percent_of_their_mean_size": 4.4}, "HSE06 against r²SCAN+rVV10": {"on_each_member's_sign": {"agree": 3, "disagree": 0}, "on_each_pair's_order": {"agree": 3, "disagree": 0}, "mean_difference": -0.72, "mean_absolute_difference_as_percent_of_the_mean_size": 12.8, "mean_absolute_difference_in_changes_between_members_as_percent_of_their_mean_size": 44.2}}}, {"quantity": "the wurtzite phase's thickness coupling kt², in %", "methods_and_checks": ["DFT, for one domain at 0 K, from structures that the learned potential PET-MAD proposed. Each functional has its own relaxations. This quantity wasn't checked against measurements in ZnO."], "members": [{"member": "Be", "r²SCAN+rVV10": 11.6, "r²SCAN": 10.4, "PBEsol": 10.4, "LDA": 11.3, "HSE06": 9.4}, {"member": "Ca", "r²SCAN+rVV10": 24.3, "r²SCAN": 21.9, "PBEsol": 21.4, "LDA": 23.7, "HSE06": 19.8}, {"member": "Sr", "r²SCAN+rVV10": 14.1, "r²SCAN": 13.7, "PBEsol": 13.9, "LDA": 14.1, "HSE06": 15.5}], "agreement": {"margin": 0.15, "all methods": {"on_each_member's_sign": {"agree": 3, "disagree": 0}, "on_each_pair's_order": {"agree": 3, "disagree": 0}}, "r²SCAN against r²SCAN+rVV10": {"on_each_member's_sign": {"agree": 3, "disagree": 0}, "on_each_pair's_order": {"agree": 3, "disagree": 0}, "mean_difference": -1.33, "mean_absolute_difference_as_percent_of_the_mean_size": 8.0, "mean_absolute_difference_in_changes_between_members_as_percent_of_their_mean_size": 15.7}, "PBEsol against r²SCAN+rVV10": {"on_each_member's_sign": {"agree": 3, "disagree": 0}, "on_each_pair's_order": {"agree": 3, "disagree": 0}, "mean_difference": -1.43, "mean_absolute_difference_as_percent_of_the_mean_size": 8.6, "mean_absolute_difference_in_changes_between_members_as_percent_of_their_mean_size": 21.3}, "LDA against r²SCAN+rVV10": {"on_each_member's_sign": {"agree": 3, "disagree": 0}, "on_each_pair's_order": {"agree": 3, "disagree": 0}, "mean_difference": -0.3, "mean_absolute_difference_as_percent_of_the_mean_size": 1.8, "mean_absolute_difference_in_changes_between_members_as_percent_of_their_mean_size": 4.7}, "HSE06 against r²SCAN+rVV10": {"on_each_member's_sign": {"agree": 3, "disagree": 0}, "on_each_pair's_order": {"agree": 3, "disagree": 0}, "mean_difference": -1.77, "mean_absolute_difference_as_percent_of_the_mean_size": 16.2, "mean_absolute_difference_in_changes_between_members_as_percent_of_their_mean_size": 46.5}}}, {"quantity": "the wurtzite phase's C33, in GPa", "methods_and_checks": ["DFT, for one domain at 0 K, from structures that the learned potential PET-MAD proposed. Each functional has its own relaxations. Against measurements, the stiffness of stress-free cells in r²SCAN+rVV10 had errors of −19 to +14% (5 values) in ZnO and its alloys."], "members": [{"member": "Be", "r²SCAN+rVV10": 211.0, "r²SCAN": 210.0, "PBEsol": 203.0, "LDA": 220.0, "HSE06": 210.0}, {"member": "Ca", "r²SCAN+rVV10": 133.0, "r²SCAN": 137.0, "PBEsol": 132.0, "LDA": 138.0, "HSE06": 141.0}, {"member": "Sr", "r²SCAN+rVV10": 160.0, "r²SCAN": 158.0, "PBEsol": 150.0, "LDA": 164.0, "HSE06": 151.0}], "agreement": {"margin": 1.5, "all methods": {"on_each_member's_sign": {"agree": 3, "disagree": 0}, "on_each_pair's_order": {"agree": 3, "disagree": 0}}, "r²SCAN against r²SCAN+rVV10": {"on_each_member's_sign": {"agree": 3, "disagree": 0}, "on_each_pair's_order": {"agree": 3, "disagree": 0}, "mean_difference": 0.333, "mean_absolute_difference_as_percent_of_the_mean_size": 1.4, "mean_absolute_difference_in_changes_between_members_as_percent_of_their_mean_size": 7.7}, "PBEsol against r²SCAN+rVV10": {"on_each_member's_sign": {"agree": 3, "disagree": 0}, "on_each_pair's_order": {"agree": 3, "disagree": 0}, "mean_difference": -6.33, "mean_absolute_difference_as_percent_of_the_mean_size": 3.8, "mean_absolute_difference_in_changes_between_members_as_percent_of_their_mean_size": 11.5}, "LDA against r²SCAN+rVV10": {"on_each_member's_sign": {"agree": 3, "disagree": 0}, "on_each_pair's_order": {"agree": 3, "disagree": 0}, "mean_difference": 6.0, "mean_absolute_difference_as_percent_of_the_mean_size": 3.6, "mean_absolute_difference_in_changes_between_members_as_percent_of_their_mean_size": 6.4}, "HSE06 against r²SCAN+rVV10": {"on_each_member's_sign": {"agree": 3, "disagree": 0}, "on_each_pair's_order": {"agree": 3, "disagree": 0}, "mean_difference": -0.667, "mean_absolute_difference_as_percent_of_the_mean_size": 3.6, "mean_absolute_difference_in_changes_between_members_as_percent_of_their_mean_size": 21.8}}}]}